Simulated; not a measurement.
{"material": "amorphous Si oxynitride with 51% N", "nominal_atomic_percent": {"N": 31.34, "O": 30.11, "Si": 38.56}, "how_its_cells_were_made": "The learned potential PET-MAD-S 1.6 cooled 6 melts of about 98 atoms (starting temperature 3900 to 4500 K) at 85 to 99 K/ps, with its pressure corrected to DFT's, to 45% of their starting temperature, and then to 300 K in a few ps. VASP, in r²SCAN+rVV10 without spin, then relaxed each glass's atoms and volume at 0 K. Springs kept the hot anions from pairing. So fast a quench leaves more disorder than a real glass has, and the composition may really crystallise or unmix.", "cells": 6, "density": {"method": "The volume that VASP's r²SCAN+rVV10 gave after the learned potential's quench.", "known_error": "It was 4% from the measured density (root mean square) in 45 oxide glasses and dense films.", "g_per_cm3": 2.74}, "thermal_conductivity": {"method": "Calculated by the harmonic theory of Allen and Feldman, in r²SCAN+rVV10 without spin, by our plane-wave PAW DFT code. That relaxed each cell's atoms again at its volume, to 0.003 eV/Å, and found its force constants by perturbation theory, at 500 eV and Γ. They were interpolated to 4×4×4 wavevectors, with the long-ranged forces of the Born charges. A mode's diffusivity sums its couplings to the others by the heat flux, and we gave that sum's delta function a Gaussian's standard deviation of 1.7 to 1.8 meV, which is four spacings of the lower half of the modes. The modes have Bose–Einstein statistics, and the structure is frozen at every temperature. Anharmonicity, the long free paths of sound waves, any electrons' heat and a film's interfaces are left out.", "known_error": "It usually reads low, and it failed its check on films. For about 55 bulk oxide glasses at room temperature, it gave a median 0.8 of the measured value, and 0.65 to 1.1 for eight in ten. About a quarter of those were measured as diffusivities, which we multiplied by our own heat capacities. For 19 oxide and nitride films the median was 0.8 too, but that range was 0.5 to 1.6, and it predicted the changes between one laboratory's films no better than assuming none. In–Zn and In–Ga–Zn oxides read 0.45 to 0.75, and no oxide of Hf or Zr could be checked. Other temperatures are nearly unchecked, and the cold values can be much lower still, as Si₃N₄'s was at 100 K.", "numerical_tests": "In tests on three to fourteen oxide cells each, other k-points, a higher cutoff or HSE06 moved the value at 300 K by under 2%. Twice the atoms moved Al₂O₃'s by 2%, and SiO₂'s by −1 ± 8%. VASP's force constants, with our own sum, agreed within 3% in two cells.", "cautions": ["Some of these results are doubtful; see the notes after them."], "at_300_k_w_per_m_k": 1.11, "its_standard_error_over_the_cells": 0.03, "by_cell_at_300_k_w_per_m_k": {"1": 1.17, "2": 1.03, "3": 1.15, "4": 1.15, "5": 1.15, "6": 1.04}, "thermal_diffusivity_at_300_k_mm2_per_s": 0.576, "by_temperature_w_per_m_k": {"100 K": 0.44, "150 K": 0.683, "200 K": 0.867, "250 K": 1.01, "300 K": 1.11, "400 K": 1.26, "500 K": 1.35, "600 K": 1.41}, "notes_on_the_results": {"cautions": ["In cell 2, the Bragg reflections are near or over our limit for a glass, so there may be some crystalline order.", "In cells 1, 3 and 5, halving or doubling the Gaussian changes the value at 100 K by 11 to 12%."]}}, "minimum_thermal_conductivity": {"method": "Cahill and Pohl's formula, for comparison, with the speeds of sound from Voigt's averages of VASP's r²SCAN+rVV10 elastic constants. For those a learned potential proposed how the ions follow a strain.", "known_error": "For about 75 oxides and nitrides, the value at 300 K was a median 1.0 times the measured one, and 0.7 to 1.6 for eight in ten. Such cells' Young's moduli average about a fifth under the measured ones, so the speeds are probably a tenth low.", "longitudinal_and_transverse_speeds_km_per_s": [8.15, 4.82], "at_300_k_w_per_m_k": 1.4, "at_high_temperature_w_per_m_k": 1.9}, "thermodynamics": {"method": "Our harmonic sums over the same r²SCAN+rVV10 modes of our DFT code, at constant volume.", "known_error": "They weren't checked against measurements. They leave out anharmonicity, expansion, the glass transition and the configurational entropy.", "heat_capacity_j_per_g_k": {"100 K": 0.198, "150 K": 0.349, "200 K": 0.486, "250 K": 0.605, "300 K": 0.706, "400 K": 0.859, "500 K": 0.962, "600 K": 1.03}, "vibrational_entropy_at_300_k_j_per_k_and_mole_of_atoms": 11.5, "zero_point_energy_mev_per_atom": 109.0}, "vibrations": {"method": "Our sums over the same harmonic r²SCAN+rVV10 modes and Allen–Feldman diffusivities of our DFT code, with the cells pooled. A participation ratio is 1 where all atoms share a mode's energy equally.", "known_error": "They weren't checked against measurements. In four cells of various glasses, VASP's wavenumbers agreed within about 5 cm⁻¹ (root mean square). So small a cell describes the lowest band poorly, and overstates a localised mode's participation ratio.", "columns": ["per cent of the modes", "their mean diffusivity in mm²/s", "per cent of the conductivity at 300 K", "their mean participation ratio at Γ", "per cent of the infrared intensity at Γ, by the Born charges of every cell"], "by_wavenumber_per_cm": {"0 to 100": [2.2, 1.403, 9.2, 0.32, 0.1], "100 to 200": [9.1, 0.83, 22.1, 0.48, 0.3], "200 to 300": [11.9, 0.691, 22.4, 0.48, 1.1], "300 to 400": [13.2, 0.593, 19.1, 0.49, 3.3], "400 to 500": [11.7, 0.463, 11.5, 0.46, 7.2], "500 to 600": [7.4, 0.399, 5.3, 0.4, 5.2], "600 to 700": [7.2, 0.36, 3.8, 0.34, 4.9], "700 to 800": [8.3, 0.274, 2.6, 0.33, 10.9], "800 to 900": [8.1, 0.226, 1.7, 0.26, 20.3], "900 to 1000": [7.3, 0.206, 1.0, 0.2, 20.4], "1000 to 1100": [6.9, 0.254, 0.9, 0.21, 15.7], "1100 to 1200": [4.6, 0.244, 0.4, 0.14, 6.5], "1200 to 1300": [1.6, 0.115, 0.1, 0.05, 2.4], "1300 to 1400": [0.4, 0.098, 0.0, 0.02, 1.3], "1400 to 1500": [0.1, 0.184, 0.0, 0.02, 0.3]}}, "dielectric_response": {"method": "Perturbation theory in r²SCAN+rVV10 by our DFT code, on a shifted 2×2×2 mesh, with the ions' part from the harmonic modes at Γ. One soft mode can dominate that part in a cell, so these are medians over every cell.", "known_error": "These weren't themselves checked against measurements. In 356 oxide cells both constants were a median 2% above those of a method in VASP, whose static constant erred by about 25% against measured oxides. That one was 1.6 to 1.8 times too high for five of nine films with much La or Zr, and only 0.4 to 0.6 of the four highest measured constants, those of Nb₂O₅, SrTa₂O₆, LaLuO₃ and a bismuth borate.", "electronic_dielectric_constant": 3.15, "static_dielectric_constant": 6.27, "mean_born_charges_e": {"N": -2.2, "O": -1.84, "Si": 3.22}}, "run_times": ["r²SCAN+rVV10 relaxation, perturbation theory with a field and Allen–Feldman sums in our DFT code, 6 runs (96 to 101 atoms): 263 to 417 s each on 16 vCPUs (AMD EPYC)."]}